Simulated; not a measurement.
{"material": "V₂AlC on AlGaN₂(0001)", "family": "contacts to nitride semiconductors", "design": {"semiconductor": "AlGaN2", "face": "(0001)", "contact": "V2AlC"}, "name": "V₂AlC on AlGaN₂(0001)", "semiconductor": "AlGaN2", "semiconductor_face": "(0001)", "contact": "V2AlC", "contact_structure": "MAX phase", "contact_space_group": "P6_3/mmc", "spin": "none, so any magnetic order is left out", "terminating_element": null, "segregated_element": null, "method": "Periodic cells of alternating semiconductor and contact, each with two interfaces and its own orientation of the contact, which takes the strain. The learned potential PET-MAD chose each cell's endings and arrangement. Our DFT code then relaxed all but the semiconductor's middle in r²SCAN (PAW, 480 eV). A barrier joins r²SCAN's Fermi level to the bulk's HSE06 band edges through the electrostatic potential in that middle, with spin–orbit coupling in the valence edge. It is the named face's, and the interface energy is the mean of that face's and the opposite one's. The interface energy is against the bulk semiconductor and the strained contact, whose strain energy is the learned potential's, at the chemical potentials given, which are in the middle of any range that is left free, and against the pure element for any added atoms. That with no reservoir has each cell at the potentials that favour it least, of those that the two crystals allow with the difference between the two mixed elements held as given. A relaxation has settled once its forces are under 0.12 eV/Å and the next step promises under 0.03 eV, or once they are under 0.35 eV/Å and two steps have gained under 0.03 eV.", "check_against_measurements": {"summary": "This method failed its comparison with measurements on such contacts. Against published electron barriers of 13 contacts on GaN and AlN, it was 1.16 eV off (root mean square), though studies of n-type and p-type layers differ by more than that among themselves. Within one study, the difference between two contacts was 1.00 eV off, which is worse than the 0.42 eV of predicting none. AlGaN₂, BN, most compounds and interface energies are unchecked. That comparison came before the search was made to favour stoichiometric faces, and a rerun of most of its cases was still worse than predicting none. The calculated gaps of GaN and AlN are 3.15 and 5.61 eV, against a measured 3.43 (Liu et al., MRS Proceedings) and 6.02 (Physical Review B 82, 075208, 2010). So these values are this method's, and aren't known to be a real contact's.", "properties": {}}, "notes": ["across this face the ordered alloy is a stack of pure planes, and each face is tried with only three of its four endings, so which parent compound's layer the contact meets, and a surplus of up to a plane, needn't be a preference", "on this polar face the barrier is rough, as the potential's slope in the semiconductor's middle is followed in a straight line to the face", "every interface is clean and at 0 K; the search lets the outer 3 to 4 Å of each crystal mix, which for a reactive metal can take up most or all of the contact, as that may be only 11 Å thick", "the search is short and can miss the lowest arrangement, and the barriers have no image lowering or band bending", "the k-mesh is shifted to leave out the zone's centre, so states at a band's very edge aren't sampled; a negative barrier means that the Fermi level lies in the band, and its size is rough", "VASP supplied the band edges' small steps from the k-mesh to the true extrema, and the spin–orbit shift", "the two mixed elements' chemical potentials differ as the energies of formation of AlN and GaN do, or as nearly as the contact allows", "in choosing the cells, any more or less N than a stoichiometric face has was priced at whichever end of the semiconductor's range of chemical potentials favours it least", "AlGaN₂ is an ordered crystal, which stands for the alloy with equal parts", "the search could add or remove outer atoms, so the element that meets the contact needn't be the one that usually ends this face"], "caution": "Some of these results are doubtful; see the notes after them.", "electron_barrier_eV": 0.91, "hole_barrier_eV": 3.27, "hse06_band_gap_eV": 4.18, "interface_energy_J_per_m2": -0.02, "interface_energy_with_no_reservoir_J_per_m2": 0.42, "values_are": "means over the cells", "cells_without_a_result": 0, "barrier_standard_error_eV": 0.63, "barrier_standard_error_is": "from these cells' scatter", "chemical_potentials_against_the_elements_eV": {"Al": -2.13, "Ga": -0.17, "N": -1.12, "V": -0.09, "C": -0.17}, "cells": [{"contact_face": "(0001)", "contact_strains_percent": [-3.8, -3.8], "area_angstrom2": 60.0, "formula": "C36Al55Ga28N63V73", "electron_barrier_eV": 1.53, "hole_barrier_eV": 2.65, "interface_energy_J_per_m2": 0.18, "rough_electron_barrier_at_the_opposite_face_eV": 0.68, "k_mesh": [4, 4, 1], "largest_force_eV_per_angstrom": 0.099, "relaxation_settled": true, "thickest_mixed_layer_angstrom": 0.4, "contact_atoms": 136, "contact_atoms_over_3.6_angstrom_from_the_semiconductors": 99, "structure_from_the_learned_potential": {"lattice_angstrom": [[-1.573, 8.172, 0.0], [-6.291, -5.448, 0.0], [-1.058, -4.845, 46.072]], "species": ["V", "V", "V", "V", "V", "V", "V", "V", "V", "C", "C", "C", "C", "C", "C", "C", "C", "C", "V", "V", "V", "V", "V", "V", "V", "V", "V", "N", "N", "N", "N", "N", "N", "N", "Ga", "Ga", "Ga", "Ga", "Ga", "Ga", "Ga", "N", "N", "N", "N", "N", "N", "N", "Al", "Al", "Al", "Al", "Al", "Al", "Al", "N", "N", "N", "N", "N", "N", "N", "Ga", "Ga", "Ga", "Ga", "Ga", "Ga", "Ga", "N", "N", "N", "N", "N", "N", "N", "Al", "Al", "Al", "Al", "Al", "Al", "Al", "N", "N", "N", "N", "N", "N", "N", "Ga", "Ga", "Ga", "Ga", "Ga", "Ga", "Ga", "N", "N", "N", "N", "N", "N", "N", "Al", "Al", "Al", "Al", "Al", "Al", "Al", "N", "N", "N", "N", "N", "N", "N", "Ga", "Ga", "Ga", "Ga", "Ga", "Ga", "Ga", "Al", "Al", "Al", "N", "N", "N", "N", "N", "N", "N", "Al", "Al", "Al", "Al", "V", "N", "N", "N", "N", "N", "N", "N", "V", "V", "V", "V", "V", "V", "V", "V", "V", "C", "C", "C", "C", "C", "C", "C", "C", "C", "V", "V", "V", "V", "V", "V", "V", "V", "V", "Al", "Al", "Al", "Al", "Al", "Al", "Al", "Al", "Al", "V", "V", "V", "V", "V", "V", "V", "V", "V", "C", "C", "C", "C", "C", "C", "C", "C", "C", "V", "V", "V", "V", "V", "V", "V", "V", "V", "Al", "Al", "Al", "Al", "Al", "Al", "Al", "Al", "Al", "V", "V", "V", "V", "V", "V", "V", "V", "V", "C", "C", "C", "C", "C", "C", "C", "C", "C", "V", "V", "V", "V", "V", "V", "V", "V", "V", "Al", "Al", "Al", "Al", "Al", "Al", "Al", "Al", "Al"], "cartesian_positions_angstrom": [[-6.296, -0.001, -14.76], [-1.577, 0.906, -14.748], [-2.613, 6.358, -14.74], [-4.202, 1.801, -14.741], [-5.781, -2.716, -14.74], [-2.11, 3.648, -14.737], [-3.685, -0.926, -14.737], [-4.722, 4.538, -14.739], [-6.799, 2.721, -14.737], [-2.657, 2.108, -13.555], [-2.078, -0.63, -13.555], [-6.289, -4.208, -13.556], [-5.257, 3.035, -13.548], [-3.154, 4.827, -13.549], [-4.721, 0.267, -13.544], [-7.315, 1.228, -13.544], [-4.185, -2.42, -13.55], [-6.85, -1.5, -13.544], [-1.142, 2.444, -12.443], [-3.124, 0.515, -12.445], [-0.462, -0.24, -12.444], [-2.544, -2.165, -12.42], [-5.321, -1.239, -12.419], [-1.562, 5.221, -12.419], [-3.755, 3.279, -12.422], [-5.71, 1.458, -12.418], [-4.727, -3.842, -12.422], [-6.292, -0.003, -10.775], [-4.747, 2.708, -10.627], [-4.71, -2.694, -10.629], [-3.121, 5.423, -10.632], [-1.547, 2.718, -10.495], [-3.155, 0.018, -10.496], [-1.586, 8.15, -10.498], [-4.718, 4.536, -9.88], [-3.14, 1.828, -9.837], [-6.276, -3.645, -9.838], [-1.588, -0.917, -9.838], [-4.708, -0.888, -9.835], [-6.316, 1.811, -9.835], [-1.558, 4.516, -9.835], [-4.718, 4.539, -7.947], [-6.282, 1.801, -7.922], [-4.734, -0.909, -7.922], [-1.564, 4.554, -7.922], [-3.149, 1.827, -7.905], [-6.278, -3.636, -7.906], [-1.581, -0.918, -7.906], [-1.576, 8.166, -7.309], [-3.148, 0.005, -7.309], [-1.566, 2.723, -7.308], [-4.716, 2.727, -7.307], [-4.716, -2.728, -7.307], [-3.15, 5.447, -7.307], [-6.291, -0.001, -7.29], [-4.715, -2.722, -5.441], [-6.292, 0.001, -5.432], [-3.149, 0.001, -5.441], [-4.723, 2.728, -5.441], [-0.0, -0.002, -5.441], [-1.572, 2.727, -5.441], [-3.147, 5.444, -5.441], [-6.29, -3.632, -4.749], [-1.575, 4.54, -4.744], [-4.717, -0.908, -4.744], [-6.292, 1.819, -4.744], [-1.575, -0.908, -4.749], [-3.146, 1.818, -4.749], [-4.719, 4.541, -4.744], [-6.291, -3.632, -2.798], [-1.573, 4.54, -2.798], [-4.718, -0.908, -2.798], [-6.291, 1.816, -2.798], [-1.573, -0.908, -2.798], [-3.145, 1.816, -2.798], [-4.718, 4.54, -2.798], [-4.718, -2.724, -2.226], [-6.291, 0.0, -2.226], [-3.145, 0.0, -2.226], [-4.718, 2.724, -2.226], [0.0, 0.0, -2.226], [-1.573, 2.724, -2.226], [-3.145, 5.448, -2.226], [-4.718, -2.724, -0.334], [-6.291, 0.0, -0.334], [-3.145, 0.0, -0.334], [-4.718, 2.724, -0.334], [0.0, 0.0, -0.334], [-1.573, 2.724, -0.334], [-3.145, 5.448, -0.334], [-6.291, -3.632, 0.334], [-1.573, 4.54, 0.334], [-4.718, -0.908, 0.334], [-6.291, 1.816, 0.334], [-1.573, -0.908, 0.334], [-3.145, 1.816, 0.334], [-4.718, 4.54, 0.334], [-6.291, -3.632, 2.3], [-1.573, 4.54, 2.3], [-4.718, -0.908, 2.3], [-6.291, 1.816, 2.3], [-1.573, -0.908, 2.3], [-3.145, 1.816, 2.3], [-4.718, 4.54, 2.3], [-4.718, -2.724, 2.872], [-6.291, 0.0, 2.872], [-3.145, 0.0, 2.872], [-4.718, 2.724, 2.872], [0.0, 0.0, 2.872], [-1.573, 2.724, 2.872], [-3.145, 5.448, 2.872], [-4.708, -2.733, 4.766], [-6.29, 0.013, 4.765], [-3.158, 0.01, 4.802], [-4.719, 2.726, 4.804], [0.012, 0.006, 4.803], [-1.587, 2.722, 4.765], [-3.149, 5.434, 4.8], [-6.296, -3.595, 5.395], [-1.543, 4.529, 5.398], [-4.746, -0.928, 5.395], [-6.276, 1.804, 5.444], [-1.575, -0.908, 5.331], [-3.143, 1.836, 5.448], [-4.735, 4.535, 5.45], [-7.776, 2.875, 7.794], [-3.055, 5.29, 7.829], [-3.326, 0.002, 7.808], [-1.573, -0.909, 7.372], [-4.787, -0.949, 7.348], [-6.292, -3.554, 7.35], [-1.504, 4.5, 7.35], [-4.712, 4.542, 7.48], [-6.292, 1.818, 7.474], [-3.148, 1.814, 7.478], [-6.286, -0.026, 8.086], [-4.744, -2.716, 8.089], [-1.554, 2.742, 8.09], [-4.72, 2.725, 8.101], [-1.578, -0.9, 9.28], [-5.091, -3.059, 9.903], [-5.818, -0.14, 9.902], [-1.698, 3.213, 9.904], [-4.731, 2.728, 9.93], [-3.237, -1.013, 9.835], [-0.849, 0.59, 9.842], [-2.236, 5.878, 9.83], [-4.735, -1.456, 11.056], [-0.487, 2.11, 11.06], [-1.095, 4.817, 11.062], [-5.273, 1.241, 11.163], [-5.745, 3.946, 11.163], [-3.166, 3.004, 11.168], [-2.605, 0.299, 11.267], [-1.6, 7.557, 11.268], [-3.682, 5.784, 11.266], [-6.298, -1.809, 12.306], [-5.749, -4.537, 12.347], [-2.646, 4.526, 12.347], [-4.213, 0.032, 12.349], [-2.095, 1.836, 12.358], [-3.695, -2.715, 12.356], [-6.818, 0.898, 12.359], [-1.582, -0.901, 12.4], [-4.727, 2.731, 12.49], [-5.778, -0.314, 13.464], [-5.263, -3.01, 13.464], [-1.564, 3.342, 13.466], [-6.316, 2.42, 13.515], [-3.661, 1.508, 13.515], [-4.2, 4.265, 13.515], [-1.043, 0.638, 13.529], [-2.089, 6.036, 13.528], [-3.184, -1.205, 13.528], [-4.735, -1.51, 15.688], [-0.533, 2.13, 15.689], [-5.783, 3.944, 15.692], [-2.63, 0.308, 15.705], [-1.584, 7.57, 15.705], [-5.254, 1.209, 15.692], [-3.681, 5.758, 15.705], [-1.055, 4.844, 15.688], [-3.15, 3.035, 15.693], [-5.777, -0.302, 17.89], [-1.584, 3.33, 17.89], [-5.253, -3.026, 17.89], [-3.681, 1.515, 17.89], [-1.058, 0.608, 17.891], [-6.3, 2.422, 17.89], [-3.158, -1.21, 17.891], [-2.107, 6.052, 17.891], [-4.205, 4.236, 17.891], [-6.302, -1.816, 19.053], [-2.108, 1.817, 19.054], [-5.777, -4.54, 19.054], [-4.205, 0.001, 19.054], [-1.584, -0.908, 19.052], [-6.826, 0.908, 19.054], [-3.681, -2.724, 19.054], [-2.633, 4.54, 19.054], [-4.729, 2.724, 19.056], [-4.728, -1.512, 20.222], [-0.534, 2.12, 20.222], [-5.776, 3.936, 20.222], [-2.63, 0.303, 20.221], [-1.582, 7.568, 20.221], [-5.252, 1.211, 20.222], [-3.679, 5.752, 20.221], [-1.058, 4.844, 20.222], [-3.154, 3.028, 20.222], [-5.778, -0.301, 22.417], [-1.584, 3.331, 22.417], [-5.254, -3.025, 22.417], [-3.681, 1.515, 22.417], [-1.06, 0.607, 22.417], [-6.302, 2.423, 22.417], [-3.157, -1.209, 22.417], [-2.108, 6.055, 22.417], [-4.205, 4.239, 22.417], [-4.731, -1.514, 24.613], [-0.537, 2.118, 24.612], [-5.78, 3.934, 24.612], [-2.634, 0.302, 24.612], [-1.586, 7.566, 24.612], [-5.255, 1.21, 24.613], [-3.683, 5.75, 24.612], [-1.061, 4.842, 24.613], [-3.158, 3.026, 24.612], [-6.304, -1.815, 25.776], [-2.11, 1.817, 25.775], [-5.78, -4.539, 25.775], [-4.207, 0.001, 25.776], [-1.586, -0.907, 25.775], [-6.828, 0.909, 25.776], [-3.683, -2.723, 25.775], [-2.635, 4.541, 25.775], [-4.731, 2.725, 25.775], [-5.779, -0.301, 26.944], [-1.585, 3.332, 26.943], [-5.254, -3.025, 26.943], [-3.682, 1.516, 26.943], [-1.061, 0.607, 26.941], [-6.302, 2.423, 26.943], [-3.158, -1.209, 26.943], [-2.11, 6.055, 26.943], [-4.206, 4.239, 26.943], [-4.735, -1.516, 29.141], [-0.538, 2.119, 29.135], [-5.782, 3.93, 29.14], [-2.637, 0.303, 29.135], [-1.587, 7.566, 29.135], [-5.254, 1.21, 29.141], [-3.689, 5.754, 29.14], [-1.064, 4.846, 29.141], [-3.156, 3.029, 29.14]]}, "structure_relaxed_in_r2scan": {"lattice_angstrom": [[-1.573, 8.172, 0.0], [-6.291, -5.448, 0.0], [-1.006, -4.822, 46.177]], "species": ["V", "V", "V", "V", "V", "V", "V", "V", "V", "C", "C", "C", "C", "C", "C", "C", "C", "C", "V", "V", "V", "V", "V", "V", "V", "V", "V", "N", "N", "N", "N", "N", "N", "N", "Ga", "Ga", "Ga", "Ga", "Ga", "Ga", "Ga", "N", "N", "N", "N", "N", "N", "N", "Al", "Al", "Al", "Al", "Al", "Al", "Al", "N", "N", "N", "N", "N", "N", "N", "Ga", "Ga", "Ga", "Ga", "Ga", "Ga", "Ga", "N", "N", "N", "N", "N", "N", "N", "Al", "Al", "Al", "Al", "Al", "Al", "Al", "N", "N", "N", "N", "N", "N", "N", "Ga", "Ga", "Ga", "Ga", "Ga", "Ga", "Ga", "N", "N", "N", "N", "N", "N", "N", "Al", "Al", "Al", "Al", "Al", "Al", "Al", "N", "N", "N", "N", "N", "N", "N", "Ga", "Ga", "Ga", "Ga", "Ga", "Ga", "Ga", "Al", "Al", "Al", "N", "N", "N", "N", "N", "N", "N", "Al", "Al", "Al", "Al", "V", "N", "N", "N", "N", "N", "N", "N", "V", "V", "V", "V", "V", "V", "V", "V", "V", "C", "C", "C", "C", "C", "C", "C", "C", "C", "V", "V", "V", "V", "V", "V", "V", "V", "V", "Al", "Al", "Al", "Al", "Al", "Al", "Al", "Al", "Al", "V", "V", "V", "V", "V", "V", "V", "V", "V", "C", "C", "C", "C", "C", "C", "C", "C", "C", "V", "V", "V", "V", "V", "V", "V", "V", "V", "Al", "Al", "Al", "Al", "Al", "Al", "Al", "Al", "Al", "V", "V", "V", "V", "V", "V", "V", "V", "V", "C", "C", "C", "C", "C", "C", "C", "C", "C", "V", "V", "V", "V", "V", "V", "V", "V", "V", "Al", "Al", "Al", "Al", "Al", "Al", "Al", "Al", "Al"], "cartesian_positions_angstrom": [[-6.323, -0.023, -14.799], [-1.611, 0.875, -14.754], [-2.656, 6.313, -14.751], [-4.24, 1.788, -14.754], [-5.797, -2.737, -14.758], [-2.143, 3.617, -14.756], [-3.703, -0.949, -14.763], [-4.75, 4.511, -14.749], [-6.841, 2.696, -14.758], [-2.681, 2.071, -13.594], [-2.093, -0.645, -13.583], [-6.332, -4.221, -13.602], [-5.293, 3.025, -13.575], [-3.186, 4.796, -13.563], [-4.745, 0.259, -13.598], [-7.36, 1.209, -13.585], [-4.201, -2.438, -13.582], [-6.87, -1.53, -13.598], [-1.172, 2.44, -12.464], [-3.16, 0.483, -12.465], [-0.471, -0.238, -12.453], [-2.577, -2.162, -12.425], [-5.334, -1.242, -12.462], [-1.574, 5.188, -12.455], [-3.759, 3.244, -12.434], [-5.744, 1.457, -12.467], [-4.784, -3.863, -12.439], [-6.3, -0.005, -10.762], [-4.72, 2.708, -10.59], [-4.719, -2.714, -10.608], [-3.135, 5.451, -10.602], [-1.554, 2.718, -10.432], [-3.148, 0.02, -10.429], [-1.584, 8.156, -10.44], [-4.719, 4.536, -9.9], [-3.135, 1.822, -9.827], [-6.287, -3.642, -9.839], [-1.584, -0.904, -9.828], [-4.716, -0.892, -9.864], [-6.304, 1.804, -9.856], [-1.564, 4.528, -9.852], [-4.718, 4.541, -7.918], [-6.278, 1.802, -7.903], [-4.737, -0.912, -7.906], [-1.568, 4.557, -7.901], [-3.149, 1.829, -7.862], [-6.275, -3.635, -7.87], [-1.581, -0.918, -7.866], [-1.572, 8.165, -7.319], [-3.153, 0.004, -7.319], [-1.564, 2.726, -7.319], [-4.716, 2.729, -7.313], [-4.715, -2.727, -7.315], [-3.15, 5.447, -7.312], [-6.29, -0.001, -7.303], [-4.712, -2.721, -5.424], [-6.29, 0.0, -5.42], [-3.15, -0.0, -5.426], [-4.723, 2.728, -5.424], [0.002, -0.004, -5.426], [-1.569, 2.727, -5.426], [-3.146, 5.442, -5.423], [-6.288, -3.633, -4.761], [-1.573, 4.539, -4.753], [-4.717, -0.908, -4.753], [-6.291, 1.817, -4.753], [-1.574, -0.909, -4.761], [-3.146, 1.818, -4.762], [-4.718, 4.54, -4.752], [-6.291, -3.632, -2.798], [-1.573, 4.54, -2.798], [-4.718, -0.908, -2.798], [-6.291, 1.816, -2.798], [-1.573, -0.908, -2.798], [-3.145, 1.816, -2.798], [-4.718, 4.54, -2.798], [-4.718, -2.724, -2.226], [-6.291, 0.0, -2.226], [-3.145, 0.0, -2.226], [-4.718, 2.724, -2.226], [0.0, 0.0, -2.226], [-1.573, 2.724, -2.226], [-3.145, 5.448, -2.226], [-4.718, -2.724, -0.334], [-6.291, 0.0, -0.334], [-3.145, 0.0, -0.334], [-4.718, 2.724, -0.334], [0.0, 0.0, -0.334], [-1.573, 2.724, -0.334], [-3.145, 5.448, -0.334], [-6.291, -3.632, 0.334], [-1.573, 4.54, 0.334], [-4.718, -0.908, 0.334], [-6.291, 1.816, 0.334], [-1.573, -0.908, 0.334], [-3.145, 1.816, 0.334], [-4.718, 4.54, 0.334], [-6.291, -3.632, 2.3], [-1.573, 4.54, 2.3], [-4.718, -0.908, 2.3], [-6.291, 1.816, 2.3], [-1.573, -0.908, 2.3], [-3.145, 1.816, 2.3], [-4.718, 4.54, 2.3], [-4.718, -2.724, 2.872], [-6.291, 0.0, 2.872], [-3.145, 0.0, 2.872], [-4.718, 2.724, 2.872], [0.0, 0.0, 2.872], [-1.573, 2.724, 2.872], [-3.145, 5.448, 2.872], [-4.713, -2.73, 4.744], [-6.287, 0.008, 4.744], [-3.146, 0.004, 4.779], [-4.718, 2.724, 4.762], [0.003, -0.001, 4.778], [-1.582, 2.723, 4.744], [-3.15, 5.446, 4.779], [-6.296, -3.607, 5.413], [-1.55, 4.533, 5.414], [-4.736, -0.924, 5.416], [-6.276, 1.807, 5.446], [-1.573, -0.907, 5.433], [-3.145, 1.834, 5.449], [-4.735, 4.531, 5.448], [-7.759, 2.836, 7.886], [-3.102, 5.305, 7.889], [-3.293, 0.031, 7.895], [-1.574, -0.907, 7.444], [-4.768, -0.943, 7.347], [-6.296, -3.57, 7.342], [-1.52, 4.515, 7.343], [-4.739, 4.525, 7.414], [-6.268, 1.806, 7.411], [-3.148, 1.839, 7.415], [-6.281, -0.013, 8.045], [-4.737, -2.729, 8.049], [-1.567, 2.741, 8.046], [-4.718, 2.722, 8.081], [-1.564, -0.902, 9.542], [-4.908, -2.936, 9.922], [-6.024, -0.058, 9.918], [-1.646, 3.0, 9.92], [-4.719, 2.71, 9.933], [-3.299, -0.314, 9.726], [-0.186, 0.296, 9.716], [-2.807, 5.468, 9.718], [-4.714, -1.454, 11.068], [-0.447, 2.076, 11.036], [-1.1, 4.772, 11.044], [-5.252, 1.267, 11.19], [-5.69, 3.919, 11.216], [-3.184, 2.964, 11.218], [-2.66, 0.241, 11.463], [-1.591, 7.619, 11.46], [-3.591, 5.746, 11.454], [-6.283, -1.827, 12.28], [-5.707, -4.531, 12.465], [-2.624, 4.485, 12.463], [-4.227, 0.024, 12.475], [-2.082, 1.806, 12.438], [-3.667, -2.715, 12.437], [-6.815, 0.89, 12.434], [-1.562, -0.912, 12.615], [-4.709, 2.718, 12.527], [-5.786, -0.346, 13.544], [-5.253, -2.992, 13.544], [-1.522, 3.318, 13.545], [-6.275, 2.398, 13.633], [-3.655, 1.522, 13.638], [-4.204, 4.237, 13.632], [-1.027, 0.639, 13.657], [-2.061, 6.013, 13.664], [-3.173, -1.228, 13.666], [-4.724, -1.514, 15.806], [-0.508, 2.132, 15.807], [-5.768, 3.942, 15.796], [-2.609, 0.306, 15.82], [-1.561, 7.563, 15.819], [-5.237, 1.198, 15.798], [-3.665, 5.75, 15.821], [-1.032, 4.827, 15.808], [-3.125, 3.033, 15.799], [-5.76, -0.309, 17.994], [-1.566, 3.32, 17.994], [-5.234, -3.034, 17.993], [-3.664, 1.507, 17.993], [-1.041, 0.598, 17.995], [-6.282, 2.416, 17.995], [-3.14, -1.218, 17.997], [-2.089, 6.045, 17.996], [-4.188, 4.227, 17.994], [-6.282, -1.816, 19.16], [-2.089, 1.816, 19.16], [-5.756, -4.54, 19.161], [-4.185, 0.001, 19.161], [-1.564, -0.908, 19.161], [-6.806, 0.909, 19.161], [-3.66, -2.724, 19.161], [-2.612, 4.54, 19.16], [-4.709, 2.724, 19.162], [-4.707, -1.505, 20.327], [-0.513, 2.126, 20.327], [-5.755, 3.943, 20.327], [-2.61, 0.311, 20.328], [-1.56, 7.574, 20.328], [-5.231, 1.219, 20.328], [-3.658, 5.759, 20.327], [-1.036, 4.85, 20.327], [-3.133, 3.034, 20.327], [-5.759, -0.307, 22.515], [-1.565, 3.325, 22.515], [-5.235, -3.031, 22.514], [-3.662, 1.509, 22.515], [-1.041, 0.601, 22.515], [-6.283, 2.417, 22.516], [-3.138, -1.215, 22.514], [-2.09, 6.049, 22.515], [-4.186, 4.233, 22.515], [-4.706, -1.506, 24.702], [-0.512, 2.127, 24.704], [-5.754, 3.943, 24.703], [-2.61, 0.31, 24.702], [-1.562, 7.574, 24.702], [-5.23, 1.219, 24.703], [-3.659, 5.759, 24.703], [-1.038, 4.85, 24.703], [-3.134, 3.034, 24.703], [-6.282, -1.815, 25.869], [-2.087, 1.817, 25.87], [-5.757, -4.54, 25.869], [-4.185, 0.001, 25.868], [-1.564, -0.907, 25.87], [-6.806, 0.908, 25.869], [-3.661, -2.724, 25.87], [-2.613, 4.541, 25.87], [-4.708, 2.724, 25.87], [-5.759, -0.308, 27.033], [-1.565, 3.325, 27.036], [-5.237, -3.033, 27.036], [-3.662, 1.507, 27.036], [-1.041, 0.599, 27.03], [-6.282, 2.413, 27.034], [-3.14, -1.218, 27.036], [-2.092, 6.046, 27.037], [-4.188, 4.23, 27.037], [-4.712, -1.512, 29.225], [-0.517, 2.126, 29.218], [-5.76, 3.936, 29.223], [-2.613, 0.302, 29.22], [-1.558, 7.57, 29.217], [-5.228, 1.209, 29.225], [-3.66, 5.756, 29.225], [-1.037, 4.849, 29.225], [-3.134, 3.026, 29.226]]}}, {"contact_face": "(0001)", "contact_strains_percent": [-5.6, -5.6], "area_angstrom2": 25.7, "formula": "C16Al24Ga11N26V34", "electron_barrier_eV": 0.28, "hole_barrier_eV": 3.9, "interface_energy_J_per_m2": -0.21, "rough_electron_barrier_at_the_opposite_face_eV": 1.49, "k_mesh": [6, 6, 1], "largest_force_eV_per_angstrom": 0.181, "relaxation_settled": true, "thickest_mixed_layer_angstrom": 1.1, "contact_atoms": 62, "contact_atoms_over_3.6_angstrom_from_the_semiconductors": 44, "structure_from_the_learned_potential": {"lattice_angstrom": [[0.0, 5.448, 0.0], [-4.718, -2.724, 0.0], [1.016, -0.059, 46.157]], "species": ["V", "V", "V", "V", "C", "C", "C", "C", "V", "V", "V", "V", "N", "N", "Ga", "Ga", "V", "N", "N", "N", "Al", "Al", "Al", "N", "N", "N", "Ga", "Ga", "Ga", "N", "N", "N", "Al", "Al", "Al", "N", "N", "N", "Ga", "Ga", "Ga", "N", "N", "N", "Al", "Al", "Al", "N", "N", "N", "Ga", "Ga", "Ga", "N", "N", "N", "Al", "Al", "Al", "V", "N", "N", "N", "V", "V", "V", "V", "C", "C", "C", "C", "V", "V", "V", "V", "Al", "Al", "Al", "Al", "V", "V", "V", "V", "C", "C", "C", "C", "V", "V", "V", "V", "Al", "Al", "Al", "Al", "V", "V", "V", "V", "C", "C", "C", "C", "V", "V", "V", "V", "Al", "Al", "Al", "Al"], "cartesian_positions_angstrom": [[-1.785, 1.426, -14.44], [-4.142, 2.786, -14.439], [-1.784, 4.147, -14.419], [-4.141, 0.066, -14.409], [-3.353, -1.289, -13.272], [-0.991, 2.795, -13.27], [-1.009, 0.042, -13.252], [-3.353, 1.432, -13.249], [-0.244, 1.364, -12.119], [-2.572, 2.787, -12.097], [-2.574, 0.083, -12.048], [-0.19, 4.151, -12.041], [-1.7, 1.472, -10.752], [-4.139, 2.892, -10.748], [-4.512, -0.528, -9.846], [-1.629, 4.446, -9.86], [-3.226, 1.65, -9.815], [0.0, 1.814, -7.923], [-1.574, 4.533, -7.907], [-3.144, 1.812, -7.897], [-0.001, 0.007, -7.324], [-1.569, 2.711, -7.302], [-3.148, -0.008, -7.288], [-3.145, -0.004, -5.429], [-0.004, 0.004, -5.45], [-1.572, 2.725, -5.437], [-4.72, -0.91, -4.744], [-1.57, 4.541, -4.745], [-3.148, 1.819, -4.751], [-4.718, -0.908, -2.798], [-1.573, 4.54, -2.798], [-3.145, 1.816, -2.798], [-3.145, 0.0, -2.226], [0.0, 0.0, -2.226], [-1.573, 2.724, -2.226], [-3.145, 0.0, -0.334], [0.0, 0.0, -0.334], [-1.573, 2.724, -0.334], [-4.718, -0.908, 0.334], [-1.573, 4.54, 0.334], [-3.145, 1.816, 0.334], [-4.718, -0.908, 2.3], [-1.573, 4.54, 2.3], [-3.145, 1.816, 2.3], [-3.145, 0.0, 2.872], [0.0, 0.0, 2.872], [-1.573, 2.724, 2.872], [-3.156, -0.007, 4.778], [0.0, 0.014, 4.78], [-1.567, 2.721, 4.813], [-4.707, -0.912, 5.435], [-1.572, 4.562, 5.386], [-3.162, 1.803, 5.384], [-3.168, 1.782, 7.354], [-1.56, -0.872, 7.358], [-4.691, -0.919, 7.535], [-1.694, 2.793, 7.822], [-3.005, 0.059, 8.05], [-4.697, 2.577, 8.028], [-0.15, 1.891, 9.565], [-1.689, 2.769, 9.653], [-0.013, 0.037, 9.95], [-3.185, -0.01, 9.988], [-1.549, 0.006, 11.386], [-3.942, 1.365, 11.391], [-1.544, 2.751, 11.536], [-3.882, -1.377, 11.524], [-2.351, 1.355, 12.581], [0.044, 2.73, 12.647], [-2.318, -1.337, 12.658], [0.013, -0.006, 12.677], [-0.77, 1.362, 13.815], [-3.116, 2.716, 13.824], [-0.752, 4.098, 13.827], [-3.11, 0.017, 13.837], [-1.546, 2.73, 16.018], [-3.905, 1.368, 16.023], [-1.545, 0.006, 16.018], [-3.908, -1.356, 16.009], [-0.762, 1.367, 18.219], [-3.122, 0.004, 18.22], [-0.763, 4.09, 18.221], [-3.122, 2.73, 18.219], [-2.335, 1.368, 19.395], [0.024, 2.73, 19.397], [-2.335, -1.356, 19.398], [0.024, 0.006, 19.396], [-1.547, 2.731, 20.578], [-3.906, 1.369, 20.578], [-1.547, 0.008, 20.578], [-3.906, -1.355, 20.578], [-0.765, 1.37, 22.78], [-3.124, 0.008, 22.78], [-0.765, 4.094, 22.78], [-3.124, 2.732, 22.78], [-1.551, 2.727, 24.98], [-3.91, 1.364, 24.98], [-1.551, 0.002, 24.98], [-3.91, -1.359, 24.98], [-2.338, 1.365, 26.158], [0.021, 2.727, 26.158], [-2.338, -1.359, 26.158], [0.021, 0.003, 26.157], [-0.764, 1.365, 27.338], [-3.123, 0.003, 27.339], [-0.764, 4.09, 27.339], [-3.124, 2.727, 27.338], [-1.553, 2.726, 29.541], [-3.91, 1.365, 29.541], [-1.553, 0.004, 29.541], [-3.911, -1.359, 29.542]]}, "structure_relaxed_in_r2scan": {"lattice_angstrom": [[0.0, 5.448, 0.0], [-4.718, -2.724, 0.0], [1.072, 0.041, 46.238]], "species": ["V", "V", "V", "V", "C", "C", "C", "C", "V", "V", "V", "V", "N", "N", "Ga", "Ga", "V", "N", "N", "N", "Al", "Al", "Al", "N", "N", "N", "Ga", "Ga", "Ga", "N", "N", "N", "Al", "Al", "Al", "N", "N", "N", "Ga", "Ga", "Ga", "N", "N", "N", "Al", "Al", "Al", "N", "N", "N", "Ga", "Ga", "Ga", "N", "N", "N", "Al", "Al", "Al", "V", "N", "N", "N", "V", "V", "V", "V", "C", "C", "C", "C", "V", "V", "V", "V", "Al", "Al", "Al", "Al", "V", "V", "V", "V", "C", "C", "C", "C", "V", "V", "V", "V", "Al", "Al", "Al", "Al", "V", "V", "V", "V", "C", "C", "C", "C", "V", "V", "V", "V", "Al", "Al", "Al", "Al"], "cartesian_positions_angstrom": [[-1.806, 1.312, -14.481], [-4.182, 2.684, -14.482], [-1.813, 4.042, -14.462], [-4.168, -0.036, -14.448], [-3.38, -1.385, -13.323], [-1.012, 2.695, -13.323], [-1.044, -0.073, -13.277], [-3.387, 1.322, -13.296], [-0.272, 1.26, -12.122], [-2.606, 2.671, -12.194], [-2.598, -0.014, -12.013], [-0.22, 4.056, -12.003], [-1.73, 1.434, -10.858], [-4.106, 2.81, -10.848], [-4.484, -0.421, -9.885], [-1.771, 4.201, -9.818], [-3.127, 1.756, -9.776], [0.012, 1.846, -7.924], [-1.564, 4.571, -7.848], [-3.146, 1.83, -7.85], [-0.008, 0.04, -7.336], [-1.555, 2.748, -7.322], [-3.139, 0.004, -7.297], [-3.146, 0.012, -5.409], [0.003, 0.022, -5.43], [-1.564, 2.735, -5.422], [-4.716, -0.896, -4.756], [-1.565, 4.553, -4.768], [-3.143, 1.833, -4.769], [-4.718, -0.908, -2.798], [-1.573, 4.54, -2.798], [-3.145, 1.816, -2.798], [-3.145, 0.0, -2.226], [0.0, 0.0, -2.226], [-1.573, 2.724, -2.226], [-3.145, 0.0, -0.334], [0.0, 0.0, -0.334], [-1.573, 2.724, -0.334], [-4.718, -0.908, 0.334], [-1.573, 4.54, 0.334], [-3.145, 1.816, 0.334], [-4.718, -0.908, 2.3], [-1.573, 4.54, 2.3], [-3.145, 1.816, 2.3], [-3.145, 0.0, 2.872], [0.0, 0.0, 2.872], [-1.573, 2.724, 2.872], [-3.171, -0.011, 4.759], [-0.009, 0.016, 4.765], [-1.576, 2.718, 4.793], [-4.719, -0.913, 5.472], [-1.585, 4.561, 5.397], [-3.174, 1.799, 5.398], [-3.195, 1.777, 7.34], [-1.592, -0.874, 7.338], [-4.718, -0.922, 7.496], [-1.718, 2.79, 7.853], [-3.052, 0.046, 8.073], [-4.73, 2.584, 8.033], [-0.19, 1.864, 9.638], [-1.73, 2.79, 9.664], [-0.006, -0.001, 9.958], [-3.162, -0.036, 10.01], [-1.552, -0.001, 11.352], [-3.932, 1.381, 11.353], [-1.495, 2.747, 11.545], [-3.845, -1.365, 11.536], [-2.322, 1.358, 12.592], [0.08, 2.733, 12.683], [-2.277, -1.342, 12.677], [0.039, 0.0, 12.682], [-0.734, 1.355, 13.822], [-3.073, 2.71, 13.83], [-0.712, 4.094, 13.846], [-3.075, 0.013, 13.856], [-1.51, 2.723, 16.04], [-3.867, 1.363, 16.042], [-1.51, -0.001, 16.041], [-3.871, -1.365, 16.029], [-0.728, 1.362, 18.231], [-3.088, 0.001, 18.232], [-0.728, 4.088, 18.234], [-3.087, 2.725, 18.234], [-2.304, 1.36, 19.418], [0.055, 2.722, 19.418], [-2.304, -1.364, 19.419], [0.055, -0.002, 19.42], [-1.521, 2.718, 20.605], [-3.879, 1.356, 20.606], [-1.521, -0.006, 20.606], [-3.88, -1.368, 20.606], [-0.738, 1.357, 22.8], [-3.097, -0.005, 22.801], [-0.738, 4.081, 22.8], [-3.097, 2.719, 22.8], [-1.528, 2.718, 24.994], [-3.887, 1.355, 24.995], [-1.528, -0.007, 24.996], [-3.887, -1.369, 24.996], [-2.312, 1.359, 26.182], [0.047, 2.721, 26.182], [-2.312, -1.364, 26.183], [0.047, -0.003, 26.183], [-0.738, 1.364, 27.368], [-3.097, 0.001, 27.37], [-0.738, 4.086, 27.369], [-3.096, 2.725, 27.368], [-1.526, 2.723, 29.57], [-3.885, 1.362, 29.564], [-1.526, 0.0, 29.564], [-3.884, -1.36, 29.567]]}}], "notes_on_the_results": {"notes": ["in cells 1 and 2 one or more of the contact's atoms have at least four N neighbours, as in their nitride, which the mixed layer's thickness can miss; the barrier is that of this reacted interface", "a negative interface energy may mean that the two crystals gain by reacting, or may come from where a free chemical potential was put in its range. The barrier is that of the arrangements found, and another search could give a different one", "the search could add or remove atoms at the chemical potentials given, as if from a reservoir, and the interface energy includes what that gained; had the two crystals been their only source, with pure elements left over or the alloy's proportions shifted, the same cells would give 0.42 J/m², or less if those elements reacted in turn"]}, "run_times": ["structure search with the learned potential PET-MAD, 2 runs (111 to 255 atoms): 381 to 1,504 s each on 16 vCPUs (AMD EPYC, Intel Xeon).", "r²SCAN relaxation in our DFT code, 2 runs (111 to 255 atoms): 465 to 794 s each on 16 vCPUs (AMD EPYC).", "r²SCAN single point in our DFT code (255 atoms): 3,389 s on 60 vCPUs (Intel Xeon).", "r²SCAN single point in our DFT code (111 atoms): 193 s on 16 vCPUs (Intel Xeon)."]}